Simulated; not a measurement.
{"property": "segregation of a dopant, solute or vacancy to a planar fault", "host": "Cu", "host_structure": "fcc", "fault": "coherent twin boundary on (1 1 1)", "guest": "Sc on a site of Cu", "series": ["Guests on sites of Cu at the coherent twin boundary on (1 1 1) in fcc Cu"], "definition": "A segregation energy is that of the cell with the guest at a site, less that with it at the reference, 8.3 Å from the fault's middle. A negative one means that the fault binds the guest.", "method": "r²SCAN, with plane waves and PAW, in a fixed periodic cell of 192 sites, in which the faults lie 17 Å apart and the guest 8.8 Å from its images. The learned potential PET-MAD, which knows no charge, relaxed 15 starts, with the guest or its neighbours pushed off each site. r²SCAN relaxed every atom, from each ideal site, keeping each start's symmetry. The plane waves faded out smoothly about a cutoff of 450 eV, with Gaussian smearing of 0.2 eV, and energies are taken to zero width. It was relaxed on 4×4×1 k-points, and its energy is on 7×7×2. The DFT code's search for lower electronic states ran on each final structure, on the coarser mesh, and included magnetic ones. PBEsol and RPBE repeated the main sites as single points on r²SCAN's structures, at 360 and 360 eV. The structures were scaled by 0.997 for PBEsol and 1.027 for RPBE, which brings the pure host to that functional's own volume. There is no spin–orbit coupling, and no vibration or temperature. Neighbours are listed out to 3.08 Å, or to 1.22 times the nearest one's distance if that is more.", "known_errors": "No segregation energy has been checked directly. The changes that they imply in an intrinsic fault's energy missed their check against four measured alloys of Cu and Ag, with 5 to 10% of solute: all fell, as measured, but the median error was 75% (8 mJ/m²), and the three of Cu fell too far. Wider or longer cells, or denser k-meshes, moved the energies of ten substitutional solutes in nonmagnetic elemental metals by 0.005 eV (5%) on average, and at most by 0.02. Larger cells weren't tried in compounds. A search with three times the starts and no symmetry changed one of 13 cases drawn at random, none of them an interstitial, by over 0.01 eV. That was Ni in TiN, by 0.06, which can leave its site in several directions. A metal's expansion is an estimate, corrected by the finer mesh's stress and a guessed stiffness, and can differ by 0.05 Å from its relaxed structure's.", "segregation_energy_on_the_site_nearest_the_fault's_middle_eV": {"r2SCAN": -0.013, "PBEsol": -0.01, "RPBE": -0.013}, "agreement": "A method is within 0.01 of zero, so the sign is unsure. They span 0.003, or 25% of their mean size.", "lowest_site_near_the_fault": {"height_ang": -2.07, "segregation_energy_eV": {"r2SCAN": -0.021, "PBEsol": -0.02, "RPBE": -0.017}}, "sites": [{"height_ang": 0.0, "segregation_energy_eV": {"r2SCAN": -0.013, "PBEsol": -0.01, "RPBE": -0.013}, "r2SCAN": {"without_the_guest": {"stacking": "hexagonal", "neighbours_ang": "12 Cu at 2.530", "bader_charge_e": 0.0}, "neighbours_ang": "6 Cu at 2.604, 6 Cu at 2.630", "move_off_the_site_ang": 0.0, "bader_charge_e": 1.52, "segregation_on_the_coarser_mesh_eV": -0.007}}, {"height_ang": -2.07, "segregation_energy_eV": {"r2SCAN": -0.021, "PBEsol": -0.02, "RPBE": -0.017}, "r2SCAN": {"without_the_guest": {"stacking": "cubic", "neighbours_ang": "9 Cu at 2.528, 3 Cu at 2.532", "bader_charge_e": 0.0}, "neighbours_ang": "6 Cu at 2.602, 3 Cu at 2.621, 3 Cu at 2.631", "move_off_the_site_ang": 0.01, "bader_charge_e": 1.51, "segregation_on_the_coarser_mesh_eV": -0.019}}, {"height_ang": -4.13, "segregation_energy_eV": {"r2SCAN": 0.007}, "r2SCAN": {"without_the_guest": {"stacking": "cubic", "neighbours_ang": "12 Cu at 2.528", "bader_charge_e": 0.0}, "neighbours_ang": "6 Cu at 2.602, 6 Cu at 2.625", "move_off_the_site_ang": 0.0, "bader_charge_e": 1.51, "segregation_on_the_coarser_mesh_eV": 0.008}}, {"height_ang": -6.2, "segregation_energy_eV": {"r2SCAN": 0.001}, "r2SCAN": {"without_the_guest": {"stacking": "cubic", "neighbours_ang": "12 Cu at 2.528", "bader_charge_e": 0.0}, "neighbours_ang": "6 Cu at 2.602, 6 Cu at 2.625", "move_off_the_site_ang": 0.0, "bader_charge_e": 1.51, "segregation_on_the_coarser_mesh_eV": 0.007}}, {"height_ang": -8.26, "role": "the reference", "stands_at_eV": 0.0, "r2SCAN": {"without_the_guest": {"stacking": "cubic", "neighbours_ang": "12 Cu at 2.528", "bader_charge_e": 0.0}, "neighbours_ang": "6 Cu at 2.602, 6 Cu at 2.625", "move_off_the_site_ang": 0.0, "bader_charge_e": 1.51}}], "change_in_the_fault's_energy_for_each_percent_of_those_sites_mJ_per_m2": {"about": "It's an estimate for dilute guests spread at random, with no segregation. One part sums the energies on the 5 atomic planes of Cu nearest the fault, and is uncertain by about 0.7, from the reference alone. The other is from the fault's own stress, as each per cent changes the lattice by +0.274%, taken as alike along all axes.", "r2SCAN": -0.7, "its_parts": {"from_the_sites": -1.2, "from_the_lattice": 0.5}}, "relaxation_volume_at_the_reference_from_the_cell's_pressure_r2SCAN_ang3": 9.4, "clean_fault_r2SCAN": {"energy_mJ_per_m2": 24.3, "expansion_along_the_normal_ang": 0.01, "volume_for_each_site_ang3": 11.43}, "perfect_crystal_r2SCAN": {"space_group": "Fm-3m (225)", "unstrained_cell_to_which_the_indices_refer": {"a_ang": 3.576, "b_ang": 3.576, "c_ang": 3.576, "alpha": 90.0, "beta": 90.0, "gamma": 90.0}, "bulk_modulus_at_fixed_shape_and_sites_GPa": 162}, "structures_r2SCAN": {"about": "The atoms are those nearest the guest, in Å from it, with z along the fault's normal.", "cell_ang": [[7.585, -4.379, 0.0], [0.0, 8.759, 0.0], [0.0, 0.0, 33.043]], "at_a_height_of_0.0_ang": ["Sc 0.000 0.000 0.000", "Cu 1.323 2.243 0.000", "Cu 2.604 0.024 0.000", "Cu -1.281 -2.268 0.000", "Cu 1.281 -2.268 0.000", "Cu -2.604 0.024 0.000", "Cu -1.323 2.243 0.000", "Cu -1.305 0.754 -2.156", "Cu -1.305 0.754 2.156", "Cu 0.000 -1.507 -2.156", "Cu 0.000 -1.507 2.156", "Cu 1.305 0.754 -2.156", "Cu 1.305 0.754 2.156", "Cu -2.499 -1.443 -2.066", "Cu -2.499 -1.443 2.066", "Cu 2.499 -1.443 -2.066", "Cu 2.499 -1.443 2.066", "Cu 0.000 2.886 -2.066", "Cu 0.000 2.886 2.066", "Cu -3.775 -2.180 0.000", "Cu 0.000 4.359 0.000", "Cu 3.775 -2.180 0.000", "Cu -2.553 2.927 -2.090", "Cu -2.553 2.927 2.090", "Cu 1.258 -3.675 -2.090", "Cu 1.258 -3.675 2.090", "Cu -1.265 -0.730 -4.176", "Cu -1.265 -0.730 4.176", "Cu 0.000 1.460 -4.176", "Cu 0.000 1.460 4.176"], "at_the_reference": ["Sc 0.000 0.000 0.000", "Cu 1.301 2.254 0.000", "Cu 2.602 0.000 0.000", "Cu -1.301 -2.254 0.000", "Cu 1.301 -2.254 0.000", "Cu -2.602 0.000 0.000", "Cu -1.301 2.254 0.000", "Cu 1.306 0.754 -2.149", "Cu -1.306 -0.754 2.149", "Cu 1.306 -0.754 2.149", "Cu 0.000 -1.508 -2.149", "Cu 0.000 1.508 2.149", "Cu -1.306 0.754 -2.149", "Cu 2.507 1.447 2.069", "Cu -2.507 -1.447 -2.069", "Cu 0.000 -2.895 2.069", "Cu 2.507 -1.447 -2.069", "Cu -2.507 1.447 2.069", "Cu 0.000 2.895 -2.069", "Cu 3.793 2.190 0.000", "Cu 0.000 4.379 0.000", "Cu 3.793 -2.190 0.000", "Cu 2.548 -2.927 2.084", "Cu 1.261 -3.670 -2.084", "Cu -1.261 3.670 2.084", "Cu -2.548 2.927 -2.084", "Cu 1.264 0.730 4.169", "Cu -1.264 -0.730 -4.169", "Cu 0.000 -1.460 4.169", "Cu 1.264 -0.730 -4.169"]}, "run_times": ["r²SCAN relaxation of the perfect crystal, in the DFT code (1 atoms): 12 s on 8 vCPUs (AMD EPYC).", "r²SCAN relaxation of a fault, with single points of it and of the perfect crystal, in the DFT code, in which at least one calculation stopped for want of memory (16 atoms): 551 s on 16 vCPUs (AMD EPYC).", "a search of a guest's sites and forms on the learned potential PET-MAD (192 atoms): 111 s on 16 vCPUs (AMD EPYC).", "r²SCAN runs of the wide cell without a guest, in the DFT code, 2 runs (192 atoms): 61 to 359 s each on 16 vCPUs (AMD EPYC).", "r²SCAN relaxation and single point of a guest at one site, in the DFT code, 5 runs (192 atoms): 1,292 to 2,702 s each on 16 vCPUs (AMD EPYC).", "PBEsol search for the perfect crystal's volume, in the DFT code (1 atoms): 4 s on 8 vCPUs (AMD EPYC).", "PBEsol single points on r²SCAN's structures, in the DFT code, 3 runs (192 atoms): 473 to 665 s each on 16 vCPUs (AMD EPYC).", "RPBE search for the perfect crystal's volume, in the DFT code (1 atoms): 6 s on 8 vCPUs (AMD EPYC).", "RPBE single points on r²SCAN's structures, in the DFT code, 3 runs (192 atoms): 355 to 677 s each on 16 vCPUs (AMD EPYC)."]}